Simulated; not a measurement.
{"formula": "Ag2ReCl6", "space_group": "R-3", "property": "electric field gradients and quadrupole couplings", "method": {"name": "r²SCAN+rVV10", "program": "dft", "known_error": "In our tests on 74 crystals, none a known magnet or with a U, 83 quadrupole couplings lay typically 10% from the measured ones, but small ones can be far off, and in four salts with nearly degenerate d orbitals Fe's Mössbauer splittings were mostly 1.6 to 3 times too large."}, "notes": ["The gradients are for atoms at rest. Vzz is the tensor's principal value of largest size. A coupling is the size of eQVzz/h, for the isotope's tabulated quadrupole moment Q (Stone, IAEA, INDC(NDS)-0833, 2021). The gradients are calculated with harder PAW data than usual, which can change the gradients at elements other than Re by about a tenth.", "Spin–orbit coupling is left out, which can move the gradients at and beside Re. In our tests it moved some heavy elements' by next to nothing, and Bi's in Bi₂Se₃ by over half.", "The gradients are those of the magnetic state, whose order, uneven filling of the orbitals or slight distortion can give a site a gradient or an asymmetry that the structure's symmetry forbids. Where it makes a site's atoms differ, the largest is given. An NQR line leaves out the hyperfine field of that order, which would split it.", "The remaining notes are on the crystal's structure and ground state.", "Without a U, the gap in r²SCAN+rVV10 of a compound with moments on an open d shell can be several times too narrow.", "With spin–orbit coupling a gap in r²SCAN+rVV10 is usually too narrow, so it needn't be nearer the real one than the gap without.", "The magnetic orders were compared without spin–orbit coupling, which is strong on Re, and can change which is lowest.", "r²SCAN+rVV10 can choose the wrong magnetic order, or give one to a crystal that really has none."], "caution": "Some of these results are doubtful; see the notes after them.", "values": {"sites": {"Ag": {"Vzz_1e21_V_per_m2": 9.32, "asymmetry": 0.05}, "Re": {"Vzz_1e21_V_per_m2": 0.29, "asymmetry": 0.86, "Vzz_axis": "at right angles to c", "isotope": "187Re", "quadrupole_coupling_size_MHz": 13.8, "highest_NQR_line_MHz": 3.73}, "Cl": {"Vzz_1e21_V_per_m2": 13.0, "asymmetry": 0.46, "isotope": "35Cl", "quadrupole_coupling_size_MHz": 25.7, "highest_NQR_line_MHz": 13.3}}}, "structure": {"cell": {"a": 6.497, "c": 16.615}, "sites": [["Ag", "6c", 0, 0, 0.2372], ["Re", "3a", 0, 0, 0], ["Cl", "18f", 0.0142, 0.399, 0.7485]], "relaxed_in": "r²SCAN+rVV10", "starting_structure": "a measured one from the Crystallography Open Database"}, "ground_state": {"method": "r²SCAN+rVV10", "program": "dft", "energy_above_hull_meV_per_atom": 0, "magnetic_order": "antiferromagnetic"}, "notes_on_the_results": {"notes": ["By Löwdin's projections, Re's d orbitals hold 5.31 electrons, and dxy + dx²−y² − (dxz + dyz)/2 − dz² is +0.01, with z along the axis of Vzz. These counts move charge from anions to cations, so they compare only between sites with like neighbours, and to about 0.03 electron. A positive imbalance makes Vzz more positive, but uneven p orbitals, which aren't counted, often outweigh it.", "Where the asymmetry is near 1, Vzz's sign and axis say little.", "The remaining notes are on the crystal's structure and ground state.", "The crystal's relaxation moved far from the starting structure.", "In its magnetic order, a distortion strains the crystal by up to 0.4% and shifts atoms by up to 0.02 Å, which is averaged out in the structure that is given."]}, "run_times": {"this_property": ["r²SCAN+rVV10 single point with electric field gradients (18 atoms, 108 k-points, spin-polarised, 800 eV cutoff): 70 s on 16 vCPUs (AMD EPYC).", "r²SCAN+rVV10 single point (18 atoms, 108 k-points, spin-polarised): 43 s on 16 vCPUs (AMD EPYC).", "Together these used 30 vCPU-minutes."]}}